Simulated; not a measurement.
{"formula": "C12H11N3O3", "space_group": "P-1", "property": "electric field gradients and quadrupole couplings", "method": {"name": "r²SCAN+rVV10", "program": "dft", "known_error": "In our tests on 74 crystals, 83 quadrupole couplings of various elements lay typically 10% from the measured ones, and within 25% four times in five, though small ones can be far off."}, "notes": ["The gradients are for atoms at rest. Vzz is the tensor's principal value of largest size. A coupling is the size of eQVzz/h, for the isotope's tabulated quadrupole moment Q (Stone, IAEA, INDC(NDS)-0833, 2021). A site's number counts its element's sites in the structure's order.", "Our tests had no ²H, and no ¹⁴N in a molecule. Where water or a CH₃, NH₃ or NH₄ group turns, a measured coupling is an average, and can be far smaller.", "The remaining notes are on the crystal's structure and ground state.", "In a crystal of molecules, the gap in r²SCAN+rVV10 was typically 35 to 45% narrower than by G₀W₀ in our tests."], "caution": "Some of these results are doubtful; see the notes after them.", "structure": {"cell": {"a": 8.097, "b": 8.431, "c": 8.766, "alpha": 96.59, "beta": 96.66, "gamma": 108.92}, "sites": [["C", "2i", 0.0113, 0.0312, 0.2817], ["C", "2i", 0.0155, 0.1917, 0.9321], ["C", "2i", 0.055, 0.6747, 0.4297], ["C", "2i", 0.0698, 0.456, 0.6965], ["C", "2i", 0.0943, 0.1018, 0.8379], ["C", "2i", 0.1663, 0.8488, 0.0937], ["C", "2i", 0.1943, 0.0712, 0.3063], ["C", "2i", 0.2456, 0.6998, 0.4585], ["C", "2i", 0.27, 0.9796, 0.213], ["C", "2i", 0.2804, 0.1446, 0.8613], ["C", "2i", 0.3231, 0.591, 0.3646], ["C", "2i", 0.3604, 0.5728, 0.8304], ["H", "2i", 0.0968, 0.2929, 0.0247], ["H", "2i", 0.2073, 0.9057, 0.6487], ["H", "2i", 0.227, 0.7788, 0.0213], ["H", "2i", 0.2752, 0.1713, 0.3997], ["H", "2i", 0.2999, 0.6019, 0.2417], ["H", "2i", 0.2592, 0.4576, 0.3738], ["H", "2i", 0.3184, 0.5474, 0.9415], ["H", "2i", 0.3729, 0.7028, 0.8173], ["H", "2i", 0.4119, 0.0097, 0.2344], ["H", "2i", 0.4647, 0.6325, 0.4071], ["H", "2i", 0.4852, 0.5522, 0.8238], ["O", "2i", 0.0294, 0.5549, 0.784], ["O", "2i", 0.236, 0.4546, 0.7047], ["O", "2i", 0.3426, 0.8132, 0.5646], ["N", "2i", 0.02, 0.2367, 0.4863], ["N", "2i", 0.0727, 0.8828, 0.6276], ["N", "2i", 0.4325, 0.1783, 0.8787]], "relaxed_in": "r²SCAN+rVV10", "starting_structure": "a measured one from the Crystallography Open Database"}, "values": {"sites": {"C1": {"Vzz_1e21_V_per_m2": -2.74, "asymmetry": 0.16}, "C2": {"Vzz_1e21_V_per_m2": 3.12, "asymmetry": 0.36}, "C3": {"Vzz_1e21_V_per_m2": -0.66, "asymmetry": 0.94}, "C4": {"Vzz_1e21_V_per_m2": -3.16, "asymmetry": 0.91}, "C5": {"Vzz_1e21_V_per_m2": -1.58, "asymmetry": 0.36}, "C6": {"Vzz_1e21_V_per_m2": 3.16, "asymmetry": 0.1}, "C7": {"Vzz_1e21_V_per_m2": 2.52, "asymmetry": 0.4}, "C8": {"Vzz_1e21_V_per_m2": 4.7, "asymmetry": 0.32}, "C9": {"Vzz_1e21_V_per_m2": 3.91, "asymmetry": 0.12}, "C10": {"Vzz_1e21_V_per_m2": -3.63, "asymmetry": 0.06}, "C11": {"Vzz_1e21_V_per_m2": 0.96, "asymmetry": 0.6}, "C12": {"Vzz_1e21_V_per_m2": 4.84, "asymmetry": 0.06}, "H1": {"Vzz_1e21_V_per_m2": 2.85, "asymmetry": 0.05, "isotope": "2H", "quadrupole_coupling_size_MHz": 0.197, "highest_NQR_line_MHz": 0.15}, "H2": {"Vzz_1e21_V_per_m2": 2.69, "asymmetry": 0.16, "isotope": "2H", "quadrupole_coupling_size_MHz": 0.186, "highest_NQR_line_MHz": 0.147}, "H3": {"Vzz_1e21_V_per_m2": 2.9, "asymmetry": 0.03, "isotope": "2H", "quadrupole_coupling_size_MHz": 0.2, "highest_NQR_line_MHz": 0.151}, "H4": {"Vzz_1e21_V_per_m2": 2.89, "asymmetry": 0.04, "isotope": "2H", "quadrupole_coupling_size_MHz": 0.2, "highest_NQR_line_MHz": 0.152}, "H5": {"Vzz_1e21_V_per_m2": 2.81, "asymmetry": 0.05, "isotope": "2H", "quadrupole_coupling_size_MHz": 0.194, "highest_NQR_line_MHz": 0.148}, "H6": {"Vzz_1e21_V_per_m2": 2.78, "asymmetry": 0.04, "isotope": "2H", "quadrupole_coupling_size_MHz": 0.192, "highest_NQR_line_MHz": 0.146}, "H7": {"Vzz_1e21_V_per_m2": 2.78, "asymmetry": 0.08, "isotope": "2H", "quadrupole_coupling_size_MHz": 0.192, "highest_NQR_line_MHz": 0.148}, "H8": {"Vzz_1e21_V_per_m2": 2.75, "asymmetry": 0.08, "isotope": "2H", "quadrupole_coupling_size_MHz": 0.19, "highest_NQR_line_MHz": 0.146}, "H9": {"Vzz_1e21_V_per_m2": 2.85, "asymmetry": 0.02, "isotope": "2H", "quadrupole_coupling_size_MHz": 0.197, "highest_NQR_line_MHz": 0.149}, "H10": {"Vzz_1e21_V_per_m2": 2.81, "asymmetry": 0.04, "isotope": "2H", "quadrupole_coupling_size_MHz": 0.194, "highest_NQR_line_MHz": 0.147}, "H11": {"Vzz_1e21_V_per_m2": 2.83, "asymmetry": 0.09, "isotope": "2H", "quadrupole_coupling_size_MHz": 0.195, "highest_NQR_line_MHz": 0.151}, "O1": {"Vzz_1e21_V_per_m2": -15.0, "asymmetry": 0.04, "isotope": "17O", "quadrupole_coupling_size_MHz": 9.3, "highest_NQR_line_MHz": 2.79}, "O2": {"Vzz_1e21_V_per_m2": 16.0, "asymmetry": 0.37, "isotope": "17O", "quadrupole_coupling_size_MHz": 9.88, "highest_NQR_line_MHz": 2.89}, "O3": {"Vzz_1e21_V_per_m2": -17.2, "asymmetry": 0.11, "isotope": "17O", "quadrupole_coupling_size_MHz": 10.7, "highest_NQR_line_MHz": 3.19}, "N1": {"Vzz_1e21_V_per_m2": -12.7, "asymmetry": 0.11, "Vzz_axis": "at 71° to its shortest bond (to N)", "isotope": "14N", "quadrupole_coupling_size_MHz": 6.29, "highest_NQR_line_MHz": 4.9}, "N2": {"Vzz_1e21_V_per_m2": 5.71, "asymmetry": 0.99, "isotope": "14N", "quadrupole_coupling_size_MHz": 2.82, "highest_NQR_line_MHz": 2.82}, "N3": {"Vzz_1e21_V_per_m2": -8.17, "asymmetry": 0.24, "Vzz_axis": "towards a neighbouring C", "isotope": "14N", "quadrupole_coupling_size_MHz": 4.04, "highest_NQR_line_MHz": 3.27}}}, "ground_state": {"method": "r²SCAN+rVV10", "program": "dft", "energy_above_hull_meV_per_atom": 288, "magnetic_order": "none"}, "notes_on_the_results": {"notes": ["By Löwdin's projections, N1's p orbital along the axis of Vzz holds 1.60 electrons, and the two across it 1.05 each on average; N2's p orbital along the axis of Vzz holds 1.09 electrons, and the two across it 1.39 each on average; N3's p orbital along the axis of Vzz holds 1.49 electrons, and the two across it 1.11 each on average. These counts move charge from anions to cations, so they compare only between sites with like neighbours, and to about 0.03 electron. In our tests such counts followed large changes of a gradient, but not always those of about 10%.", "Where the asymmetry is near 1, Vzz's sign and axis say little.", "The remaining notes are on the crystal's structure and ground state.", "Its volume ends 9% smaller and its cell's c ends 6% shorter than in the measured structure from which it began. The calculation leaves out thermal and zero-point expansion."]}, "run_times": {"this_property": ["r²SCAN+rVV10 single point with electric field gradients (58 atoms, 80 k-points): 13 s on 16 vCPUs (AMD EPYC).", "r²SCAN+rVV10 single point (58 atoms, 80 k-points): 21 s on 16 vCPUs (AMD EPYC).", "Together these used 9.1 vCPU-minutes."]}}